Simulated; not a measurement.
{"formula": "Cs3Pb2NpS6", "space_group": "C2/m", "property": "electric field gradients and quadrupole couplings", "method": {"name": "r²SCAN+rVV10", "program": "dft", "known_error": "In our tests on 74 crystals, none a known magnet or with a U, 83 quadrupole couplings lay typically 10% from the measured ones, but small ones can be far off, and in four salts with nearly degenerate d orbitals Fe's Mössbauer splittings were mostly 1.6 to 3 times too large."}, "notes": ["The gradients are for atoms at rest. Vzz is the tensor's principal value of largest size. A coupling is the size of eQVzz/h, for the isotope's tabulated quadrupole moment Q (Stone, IAEA, INDC(NDS)-0833, 2021). A site's number counts its element's sites in the structure's order.", "Spin–orbit coupling is left out, which can move the gradients at and beside Pb and Np. In our tests it moved some heavy elements' by next to nothing, and Bi's in Bi₂Se₃ by over half.", "We haven't compared a gradient at Pb with measurement, so the known error doesn't cover it.", "The remaining notes are on the crystal's structure and ground state.", "A partly filled 5f shell has several states in r²SCAN, and a calculation can end in one that is up to 0.1 eV per atom above the lowest, with another gap and another ranking of the magnetic orders.", "The ground state's moments on neptunium are the spins alone, without the orbital moments that spin–orbit coupling brings. The real moments on neptunium, and their order, may be quite different, or they may vanish.", "r²SCAN puts the filled 5f levels of neptunium too high and the empty ones too low, so the real gap may be much wider than r²SCAN's.", "With spin–orbit coupling a gap in r²SCAN+rVV10 is usually too narrow, so it needn't be nearer the real one than the gap without.", "r²SCAN+rVV10 can choose the wrong magnetic order, or give one to a crystal that really has none."], "caution": "The crystal's structure or ground state is in some doubt; see the notes after the results.", "structure": {"cell": {"a": 7.356, "b": 12.686, "c": 8.228, "beta": 107.07}, "sites": [["Cs", "2a", 0, 0, 0], ["Cs", "4g", 0, 0.3205, 0], ["Pb", "4h", 0, 0.1647, 0.5], ["Np", "2d", 0, 0.5, 0.5], ["S", "4i", 0.2661, 0, 0.6927], ["S", "8j", 0.2106, 0.3496, 0.6846]], "relaxed_in": "r²SCAN+rVV10", "starting_structure": "a calculated one from the Alexandria database"}, "values": {"sites": {"Cs1": {"Vzz_1e21_V_per_m2": -15.6, "asymmetry": 0.11, "isotope": "133Cs", "quadrupole_coupling_size_MHz": 1.3, "highest_NQR_line_MHz": 0.278}, "Cs2": {"Vzz_1e21_V_per_m2": -14.0, "asymmetry": 0.11, "isotope": "133Cs", "quadrupole_coupling_size_MHz": 1.16, "highest_NQR_line_MHz": 0.248}, "Pb": {"Vzz_1e21_V_per_m2": 1.41, "asymmetry": 0.69}, "Np": {"Vzz_1e21_V_per_m2": null}, "S1": {"Vzz_1e21_V_per_m2": -2.56, "asymmetry": 0.5, "Vzz_axis": "at 34° to its shortest bond (to Np)", "isotope": "33S", "quadrupole_coupling_size_MHz": 4.3, "highest_NQR_line_MHz": 2.24}, "S2": {"Vzz_1e21_V_per_m2": -2.61, "asymmetry": 0.38, "isotope": "33S", "quadrupole_coupling_size_MHz": 4.37, "highest_NQR_line_MHz": 2.24}}}, "ground_state": {"method": "r²SCAN+rVV10", "program": "dft", "energy_above_hull_meV_per_atom": 10, "magnetic_order": "antiferromagnetic"}, "notes_on_the_results": {"notes": ["In 10²¹ V/m², Vzz comes out as +9.58 (asymmetry 0.51) at Np. That isn't given as a value, since the f shell may be partly filled, and this calculation can't be relied on for which of its orbitals are filled.", "By Löwdin's projections, S1's p orbital along the axis of Vzz holds 1.56 electrons, and the two across it 1.52 each on average; S2's p orbital along the axis of Vzz holds 1.55 electrons, and the two across it 1.52 each on average. These counts move charge from anions to cations, so they compare only between sites with like neighbours, and to about 0.03 electron. In our tests an imbalance of under 0.2 electron followed the gradient poorly.", "The gradients are those of the magnetic state, whose order, uneven filling of the orbitals or slight distortion can give a site a gradient or an asymmetry that the structure's symmetry forbids. Where it makes a site's atoms differ, the largest is given. Vzz runs from −2.61 to −1.75 at S2. An NQR line leaves out the hyperfine field of that order, which would split it.", "The remaining notes are on the crystal's structure and ground state.", "In its magnetic order, a distortion shifts atoms by up to 0.01 Å, which is averaged out in the structure that is given."]}, "run_times": {"this_property": ["r²SCAN+rVV10 single point with electric field gradients (24 atoms, 64 k-points, spin-polarised): 11 min on 16 vCPUs (Intel Xeon).", "r²SCAN+rVV10 single point (24 atoms, 64 k-points, spin-polarised): 3.4 min on 16 vCPUs (AMD EPYC).", "Together these used 3.8 vCPU-hours."]}}